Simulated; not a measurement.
{"formula": "TlPtIO6", "space_group": "P312", "property": "Bader charges", "method": {"name": "r²SCAN, with Bader's analysis of the density", "program": "our DFT code", "known_error": "In our tests on over 100 crystals, our DFT code's and VASP's mean charges of an element differed by 0.01 e in the median, and by about 0.3 e at most, in perchlorates, where our DFT code's match a calculation with all the electrons."}, "notes": ["A Bader charge is not an oxidation state: in a salt it's usually smaller, and in an alloy it also counts how the atoms share the space.", "Our own script averages the atoms' charges, and gives any maximum of the density on a bond between two like atoms of a non-metal or metalloid to those atoms.", "The values leave out spin–orbit coupling.", "The remaining notes are on the crystal's structure and ground state.", "In our tests on compounds of Rh, Ir, Pd, Pt or Au with oxygen or a halogen, the gap in r²SCAN was typically 30 to 50% narrower than HSE06's, which may itself be too wide.", "With spin–orbit coupling a gap in r²SCAN is usually too narrow, so it needn't be nearer the real one than the gap without."], "structure": {"cell": {"a": 5.192, "c": 6.287}, "sites": [["Tl", "1a", 0, 0, 0], ["Pt", "1d", "1/3", "2/3", 0.5], ["I", "1f", "2/3", "1/3", 0.5], ["O", "6l", 0.375, 0.0139, 0.6701]], "relaxed_in": "r²SCAN", "starting_structure": "a calculated one from the Alexandria database"}, "values": {"mean_charges_e": {"Tl": 0.9, "Pt": 1.66, "I": 3.43, "O": -1.0}, "mean_basin_volumes_Å3": {"Tl": 31.8, "Pt": 12.9, "I": 9.2, "O": 14.7}}, "ground_state": {"method": "r²SCAN", "program": "our DFT code", "energy_above_hull_meV_per_atom": 90, "magnetic_order": "none"}, "notes_on_the_results": {"notes": ["The basins leave out 3% of the cell, where the density is under 0.001 electrons per bohr³."]}, "run_times": {"this_property": ["Our DFT code, r²SCAN single point with Bader charges (9 atoms, 294 k-points): 9 s on 4 vCPUs (AMD EPYC)."]}}